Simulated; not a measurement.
{"formula": "YCl3", "space_group": "C2/m", "property": "relaxed structure and ground state", "method": {"name": "SCAN", "program": "VASP 6.6.1", "in_general": "The crystal is relaxed with density functional theory in VASP, a plane-wave PAW code, using SCAN, a meta-GGA functional, with spin. DFT starts from a learned potential's guess (PET-MAD or PET-OMat) where that lies near the starting structure, and from the starting structure too where the guess goes far. A few collinear magnetic orders are tried wherever a moment survives, and the relaxation keeps the starting symmetry unless such an order lowers it. All this is at 0 K, for perfectly ordered crystals, without zero-point energy, spin–orbit coupling, a Hubbard U or long-range dispersion forces. VASP gives the energies, forces and stresses, and our own optimiser moves the atoms and the cell, with the stress corrected for the finite cutoff."}, "structure": {"cell": {"a": 6.92, "b": 11.913, "c": 6.502, "beta": 110.16}, "sites": [["Y", "4g", 0, 0.1667, 0], ["Cl", "4i", 0.2095, 0, 0.2447], ["Cl", "8j", 0.2405, 0.1812, 0.7609]], "relaxed_in": "SCAN", "starting_structure": "a measured one from the Crystallography Open Database", "before_relaxation": {"space_group": "C2/m", "cell": {"a": 6.92, "b": 11.94, "c": 6.44, "beta": 111}, "sites": [["Y", "4g", 0, 0.166, 0], ["Cl", "4i", 0.211, 0, 0.247], ["Cl", "8j", 0.229, 0.179, 0.76]]}}, "values": {"volume_Å3_per_atom": 31.45, "density_g_per_cm3": 2.58, "formation_energy_eV_per_atom": -2.641, "band_gap_eV": 5.26, "least_direct_gap_eV": 5.35, "magnetic_order": "none"}, "measured": ["Measured at an unlisted temperature: a = 6.920 Å, b = 11.940 Å, c = 6.440 Å and β = 111.00° (Templeton and Carter, Journal of Physical Chemistry 58, 940, 1954; COD 1528118). The relaxed volume is 1.3% larger. In the measured cell, the relaxed fractional coordinates put every atom within 0.09 Å of its measured place."], "notes_on_the_results": {"notes": ["Relaxed YCl₃: space group C2/m, 8 atoms in the primitive cell, 31.45 Å³ per atom, 2.58 g/cm³", "Neighbours: Y has 6 Cl (2 at 2.64 and 4 at 2.65 Å) [YCl₆ octahedron, angles 82 to 94°]. Cl1 has 2 Y at 2.64 Å (97° apart). Cl2 has 2 Y at 2.65 Å (98° apart). The shortest Y–Y distance is 3.97 Å.", "The strongest bonds, judged by their lengths, form layers, and the shortest contact between those is Cl–Cl at 3.81 Å.", "Formation energy: −2.641 eV per atom, from hcp Y (space group P6_3/mmc, ferromagnetic in SCAN, unlike the real metal) and Cl₂ molecules.", "Magnetism: no moments survive from a start with parallel spins.", "Band gap (SCAN): 5.26 eV, indirect, from Γ to the zone-boundary point k = (0, 1, 0). The least direct gap is 5.35 eV, at the zone-boundary point k = (0, 1, 0). Here k is in the reciprocal axes of the conventional cell."]}, "run_times": {"this_calculation": ["VASP, SCAN single point (8 atoms, 3×3×3 k-mesh, spin-polarised, light settings): 3.0 min on 4 vCPUs (AMD EPYC).", "The learned potential PET-OMat, finite-difference Hessian to precondition DFT's relaxation, 2 runs (8 atoms): 7 to 11 s each on 4 vCPUs (AMD EPYC).", "VASP, SCAN relaxation, 2 runs (8 atoms): 5.6 min (3×3×3 k-mesh, 7 steps) and 5.7 min (100 k-points, 4 steps) on 16 vCPUs (AMD EPYC).", "VASP, SCAN single point with band energies (8 atoms, 36 k-points, bands at 109 k-points): 4.7 min on 16 vCPUs (AMD EPYC).", "Together these used 4.5 vCPU-hours."]}}